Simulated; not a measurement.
{"formula": "Be2C", "space_group": "Fm-3m", "property": "self-trapping of a carrier as a small polaron", "of": {"carrier": "electron"}, "method": {"name": "r²SCAN supercell at one k-point, searched from several distortions in PBEsol, with the carrier's self-interaction avoided by taking its energy from an orbital of the distorted, neutral cell and its forces from a run with a twentieth of it", "program": "VASP 6.6.1, with our DFT code for the permittivities", "known_error": "In 34 cases in oxides and halides, of which only three were free holes, it agreed with measurement on whether a carrier traps itself."}, "notes": ["A starting distortion around a single atom was calculated for Be, and for no other element.", "The remaining notes are on the crystal's structure and ground state.", "The gap in r²SCAN is typically 20 to 30% too narrow, by our tests."], "structure": {"cell": {"a": 4.321}, "sites": [["Be", "8c", 0.25, 0.25, 0.25], ["C", "4a", 0, 0, 0]], "relaxed_in": "r²SCAN", "starting_structure": "a measured one from the Crystallography Open Database"}, "values": {"trapping_energy_eV": 0.0}, "ground_state": {"method": "r²SCAN", "program": "our DFT code", "energy_above_hull_meV_per_atom": 0, "magnetic_order": "none"}, "notes_on_the_results": {"notes": ["The supercell has 108 atoms, and its images lie 9.7 Å apart. In that cell, at one mean-value k-point, away from Γ, VASP relaxed two starting distortions with PBEsol, in which none bound the electron, and then the likeliest of them with r²SCAN. In r²SCAN, at that k-point, the undistorted cell's lowest empty orbital is 59% on Be and 41% on C, counting only what lies within spheres about the atoms, which would miss much of it if it is s-like.", "No self-trapped electron was found. From the likeliest starting structure it spread too far to count as localised in both functionals, even when the forces that it exerts on the atoms were artificially increased. So the trapping energy is given as 0. A large polaron, wider than the cell, isn't ruled out."]}, "run_times": {"this_property": ["Our DFT code, r²SCAN single point (3 atoms, 432 k-points): 4 s on 4 vCPUs (AMD EPYC).", "Our DFT code, r²SCAN DFPT Γ-point phonons, permittivity and Born charges with their ground state (3 atoms, 432 k-points, further k-points of its own for the field's response): 6 s on 4 vCPUs (AMD EPYC)."]}}